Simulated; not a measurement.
{"fragment": "Al(N(CH3)2)Cp", "formula": "AlC7H11N", "abbreviations": {"Cp": "cyclopentadienyl, C5H5"}, "face": "θ-CuAl₂(101)", "about": "Part of a network of reactions for the thermal atomic layer deposition of CuAl2 on itself. The slab was cut from the crystal at rev-vdW-DF2's lattice (a = 6.044, c = 4.870 Å), and is 6.3 Å thick, with its lowest 42% of atoms held and Al and Cu outermost. In rev-vdW-DF2 its surface energy is 20% above that of the lowest face that was tried, (001), at chemical potentials midway between those of the film's equilibria with its two neighbouring solids. In rev-vdW-DF2's tests of this slab with Cl, CO and an adatom, a finer k-mesh than the energies' moved an energy of adsorption by up to 0.03 eV (2.5%), a wider cell (where the site was the same) by 0.01 eV (1.1%), and more held layers by 0.11 eV (10.4%), where the percentages are of those energies' mean size. By rev-vdW-DF2's static energies this ending would take up more Al even at the film's Al-poor limit, so a lone fragment here binds to a face that would probably be partly covered. The film is taken to be this form of the crystal, though it may grow in another, or be amorphous.", "method": "Plane-wave PAW DFT. rev-vdW-DF2 made the structures and vibrations, from starts that learned potentials proposed, and r²SCAN+rVV10, optB88-vdW and RPBE are single points on those structures. optB88-vdW is close kin to rev-vdW-DF2, so their agreement shows little, and RPBE has no dispersion, so it binds large fragments too weakly. A star marks what is adsorbed. Each fragment is alone in its cell on a clean face, where a film that grows is crowded and rough. Energies are electronic, with no zero-point energy unless they say so. The slab is Al48Cu24, with its lowest 30 atoms held, in a cell of 1.41 nm² by 25 Å, with a dipole correction. Its k-mesh is 2×2 shifted for structures and 3×3 shifted for energies, which are extrapolated from a Gaussian smearing of 0.2 eV. Each energy had a search for lower electronic states. rev-vdW-DF2's also tested for a magnet, and the other methods have spin only where it found one. Free molecules and solids were relaxed in rev-vdW-DF2 too, in cells and meshes of their own, and each method has one cutoff for them and the slab. Atoms count as bonded within 1.22 times the sum of their covalent radii plus 0.1 Å, and hollows of different stacking aren't told apart. Wavenumbers are with the slab held still, so by the reduced mass the stretch of a bond to one of its atoms is too low, by up to about half where that atom is much the lighter.", "search": "The learned potential PET-MAD relaxed 112 starts, which were made by docking it at random sites. It then tried 96 changes to the lowest. Another learned potential relaxed 144 more starts. DFT relaxed 5 of the proposed structures.", "known_errors": ["Against 9 binding energies of H, O and small molecules on Ru, Rh and Ir, derived from measurements, the mean absolute error was 0.33 eV (29% of the mean size) in rev-vdW-DF2, 0.49 (43%) in r²SCAN+rVV10, 0.33 (29%) in optB88-vdW and 0.29 (25%) in RPBE. In rev-vdW-DF2, all of them were too strong. RPBE's error is mostly that of NH₃ and two alkanes, which it binds too weakly or not at all. In rev-vdW-DF2, 7 differences between them of over 0.2 eV (0.61 on average) were 25% off, and 100% had the right sign. So rev-vdW-DF2 missed our pass mark (0.2 eV and 25%, with differences under 50% off and 85% right in sign). Trends between faces are barely tested. No measured case had a halogen, a precursor or a large ligand, or was on Mo or a compound.", "In all 26 whole reactions that were checked against tabulated enthalpies (of metal halides, carbonyls and RuO₄), all four methods put the way from the gaseous precursor to the film too far uphill, by a mean 1.6 to 1.9 eV a molecule (47% to 57% of the mean size). Their spread doesn't show this error, and how it's shared among the steps is unknown.", "A random 75 early fragments were searched again, about three times as hard and from another seed. In rev-vdW-DF2 that found a state over 0.1 eV lower (3% of a mean formation energy) in 6 of them, by at most 0.8 eV. The larger ones among them had had about 50 to 65 starts on PET-MAD, where later ones have 112."], "formation_energy_eV": {"reaction": "Al(solid) + 7 CH4(g) + NH3(g) → Al(N(CH3)2)(Cp)* + 10 H2(g)", "rev-vdW-DF2": 5.84, "r²SCAN+rVV10": 6.52, "optB88-vdW": 5.6, "RPBE": 8.17, "range": "2.57 eV, 39% of their mean size (0.92 eV without RPBE)", "signs": "agree"}, "in_rev-vdW-DF2": {"bonded": "Al to 2 Al and 1 Cu; N to 1 Al", "bonds_to_the_slab_Å": {"Al1–Cu(s)": [2.32], "Al1–Al(s)": [2.88, 3.08], "N6–Al(s)": [2.0]}, "own_bonds_Å": {"Al1–N6": 2.0, "C2–N6": 1.49, "N6–C7": 1.48, "C11–C13": 1.41, "Al1–C15": 2.15, "C13–C15": 1.42, "Al1–C17": 2.16, "C15–C17": 1.46, "C11–C19": 1.41, "C17–C19": 1.42}, "bader_charge_e": 0.16, "bader_charges_e": {"Al1": 1.8, "C2": 0.28, "N6": -1.5, "C7": 0.28, "C11": -0.09, "C13": -0.08, "C15": -0.37, "C17": -0.36, "C19": -0.08}, "work_function_eV": {"clean": 4.6, "with_it": 3.82}, "d_band_centre_of_the_bonded_atoms_when_clean_eV": -3.3, "largest_move_of_a_slab_atom_Å": 0.13, "poses_and_their_eV_above_it_on_the_structures_mesh": [["Al to 2 Al and 1 Cu; N to 1 Al", 0.0], ["Al to 2 Al and 1 Cu; N to 1 Al", 0.18]], "structure_Å": "Al1 0.00 0.00 1.79; C2 0.23 -2.80 2.62; H3 0.68 -3.79 2.43; H4 -0.82 -2.84 2.30; H5 0.27 -2.60 3.70; N6 0.97 -1.75 1.87; C7 2.36 -1.67 2.37; H8 2.88 -2.63 2.22; H9 2.92 -0.89 1.83; H10 2.37 -1.44 3.45; C11 -1.16 2.44 3.01; H12 -1.82 3.24 2.67; C13 0.24 2.43 2.91; H14 0.86 3.21 2.45; C15 0.73 1.20 3.43; H16 1.77 0.97 3.63; C17 -0.43 0.44 3.87; H18 -0.40 -0.48 4.46; C19 -1.58 1.22 3.59; H20 -2.60 0.91 3.77; Al(s) 1.17 1.39 -0.70; Cu(s) -0.88 -0.14 -0.35; Al(s) 0.77 -2.02 -0.10"}, "run_times": ["a search for a fragment's poses with the learned potential PET-MAD (92 atoms): 1,014 s on 16 vCPUs (AMD EPYC).", "relaxations with a learned potential, and not DFT (92 atoms): 27 s on one shared H100.", "rev-vdW-DF2 relaxation of a slab, 6 runs (72 to 92 atoms): 53 to 761 s each on 16 vCPUs (AMD EPYC, Intel Xeon).", "rev-vdW-DF2 single point on a slab, with a search for lower electronic states, 3 runs (72 to 92 atoms): 18 to 842 s each on 16 vCPUs (AMD EPYC, Intel Xeon).", "r²SCAN+rVV10 single point on a slab, with a search for lower electronic states, 2 runs (72 to 92 atoms): 247 to 322 s each on 16 vCPUs (Intel Xeon).", "optB88-vdW single point on a slab, with a search for lower electronic states, 2 runs (72 to 92 atoms): 32 to 88 s each on 16 vCPUs (Intel Xeon).", "RPBE single point on a slab, with a search for lower electronic states, 2 runs (72 to 92 atoms): 27 to 102 s each on 16 vCPUs (AMD EPYC, Intel Xeon).", "rev-vdW-DF2 force constants of an adsorbate by finite differences in the DFT code, 4 runs (92 atoms): 404 to 1,503 s each on 16 vCPUs (AMD EPYC, Intel Xeon)."]}